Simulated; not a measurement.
{"formula": "BiMg2RhO6", "space_group": "R3", "property": "elastic stiffness", "method": {"name": "r²SCAN, from the stresses under strains of about 1% with the atoms relaxed, at 0 K", "program": "dft", "known_error": "In our tests of r²SCAN on semiconductors and insulators without moments, the bulk modulus was typically 6% from the measured one (167 crystals), and the shear modulus 4%, mostly too high (57). The strained cells have tetrahedra with Blöchl's correction."}, "notes": ["The constants are the independent ones, in Voigt's notation, with x along a and y in the plane of a and b.", "The first three moduli are a polycrystal's, as Hill's means of Reuss's and Voigt's bounds, and they give the sound speeds and the Debye temperature. The hydrostatic bulk modulus is a single crystal's, in the limit of zero pressure. The minimum conductivity is Cahill's estimate of what vibrations alone would carry in the same solid fully disordered, at high temperature, and isn't the crystal's.", "An elastically stable crystal can still have unstable vibrations.", "The values leave out spin–orbit coupling."], "caution": "The crystal's structure or ground state is in some doubt; see the notes after the results.", "structure": {"cell": {"a": 5.263, "c": 14.082}, "sites": [["Bi", "3a", 0, 0, 0], ["Mg", "3a", 0, 0, 0.207], ["Mg", "3a", 0, 0, 0.7147], ["Rh", "3a", 0, 0, 0.5099], ["O", "9b", 0.0085, 0.6958, 0.1076], ["O", "9b", 0.0519, 0.3679, 0.271]], "relaxed_in": "r²SCAN", "starting_structure": "a calculated one from the Alexandria database"}, "values": {"bulk_modulus_GPa": 161, "shear_modulus_GPa": 83.2, "young_modulus_GPa": 213, "poisson_ratio": 0.28, "elastically_stable": true, "elastic_constants_GPa": {"C11": 276, "C12": 112, "C13": 111, "C33": 232, "C44": 94.0, "C14": -6.3, "C15": 2.4}, "density_g_per_cm3": 6.73, "hydrostatic_bulk_modulus_GPa": 160, "bulk_modulus_bounds_GPa": [160, 161], "shear_modulus_bounds_GPa": [82.3, 84.0], "universal_anisotropy_index": 0.11, "bulk_over_shear_modulus": 1.93, "young_moduli_along_x_y_z_GPa": [207, 207, 169], "linear_compressibilities_along_x_y_z_per_TPa": [1.85, 1.85, 2.55], "longitudinal_sound_speed_km_per_s": 6.35, "transverse_sound_speed_km_per_s": 3.51, "mean_sound_speed_km_per_s": 3.92, "debye_temperature_K": 520, "minimum_lattice_thermal_conductivity_W_per_m_K": 1.5}, "ground_state": {"method": "r²SCAN", "program": "dft", "energy_above_hull_meV_per_atom": 63, "magnetic_order": "none"}, "notes_on_the_results": {"notes": ["The remaining notes are on the crystal's structure and ground state.", "In r²SCAN, a gap as narrow as this crystal's is often half the real one, or less."]}, "run_times": {"this_property": ["r²SCAN relaxation in a fixed cell for the elastic constants, 4 runs (10 atoms, 13×13×13 k-mesh, 5 steps): 75 to 80 s each on 16 vCPUs (AMD EPYC), summing to 5.2 min."]}}